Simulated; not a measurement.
{"material": "amorphous Al₈₀Mg₁₄Sr₆ oxide", "nominal_atomic_percent": {"Al": 33.33, "Mg": 5.83, "O": 58.33, "Sr": 2.5}, "how_its_cells_were_made": "The learned potential PET-MAD-S 1.6 cooled 6 melts of about 102 atoms (starting temperature 3000 to 3800 K) at 67 to 84 K/ps, with its pressure corrected to DFT's, to 45% of their starting temperature, and then to 300 K in a few ps. VASP, in r²SCAN+rVV10 without spin, then relaxed each glass's atoms and volume at 0 K. Springs kept the hot anions from pairing. So fast a quench leaves more disorder than a real glass has, and the composition may really crystallise or unmix.", "cell": "Number 6 of 6. One cell's values scatter about the glass's.", "atoms_in_the_cell": {"Al": 34, "Mg": 6, "O": 59, "Sr": 2}, "structure": {"method": "A learned potential's quench, last relaxed in r²SCAN+rVV10 by our DFT code.", "cubic_cell_side_angstrom": 10.372, "positions_angstrom": {"Al": [[1.85, 4.67, 5.18], [9.24, 7.43, 8.15], [0.62, 1.84, 5.01], [5.22, 2.6, 1.8], [9.1, 6.67, 2.44], [0.92, 9.89, 7.0], [7.56, 8.81, 3.26], [2.74, 0.28, 3.17], [0.42, 5.87, 10.28], [7.56, 0.45, 0.91], [1.96, 8.18, 8.9], [3.16, 1.23, 10.34], [1.72, 7.96, 1.43], [2.78, 2.24, 7.19], [6.75, 4.22, 6.51], [8.07, 1.79, 6.43], [3.84, 6.53, 10.25], [0.46, 3.05, 0.72], [9.21, 4.13, 4.3], [6.49, 5.89, 1.83], [2.28, 5.05, 2.37], [4.95, 9.14, 4.83], [7.8, 3.56, 1.42], [7.99, 2.69, 9.13], [4.18, 9.35, 8.09], [4.74, 9.45, 1.31], [7.97, 1.53, 3.74], [4.88, 4.4, 3.71], [4.06, 7.4, 3.0], [8.56, 10.29, 8.76], [5.98, 5.06, 9.26], [0.41, 0.1, 10.18], [7.22, 8.88, 6.54], [3.09, 3.9, 9.93]], "Mg": [[5.53, 1.49, 8.44], [4.91, 1.78, 5.08], [1.92, 7.88, 4.61], [9.79, 7.28, 5.22], [0.0, 9.87, 3.67], [7.15, 7.93, 0.1]], "O": [[9.12, 2.88, 0.3], [1.95, 6.75, 10.03], [8.21, 5.32, 1.52], [4.15, 2.66, 0.43], [3.64, 0.43, 1.6], [1.17, 4.23, 9.88], [9.28, 5.8, 3.95], [1.31, 1.48, 0.47], [4.33, 1.55, 6.91], [3.85, 7.73, 4.81], [0.45, 3.6, 4.92], [5.14, 8.88, 2.96], [4.52, 2.64, 3.37], [5.39, 9.02, 6.84], [3.05, 4.65, 3.92], [1.23, 6.25, 5.55], [4.18, 5.02, 9.05], [6.76, 2.76, 7.55], [7.3, 1.05, 9.49], [1.28, 1.17, 3.58], [2.3, 6.78, 2.75], [9.27, 8.25, 3.5], [6.46, 5.52, 7.66], [2.51, 3.92, 6.62], [2.49, 9.48, 7.68], [8.56, 3.06, 3.06], [6.81, 1.88, 1.61], [8.34, 3.89, 5.82], [0.08, 6.98, 1.29], [3.88, 0.15, 4.53], [4.33, 0.14, 9.43], [8.07, 0.07, 2.74], [1.77, 9.15, 2.83], [6.84, 1.63, 5.04], [3.35, 5.07, 0.99], [3.78, 7.91, 1.13], [9.14, 10.26, 0.3], [5.46, 4.37, 5.35], [1.56, 9.17, 0.03], [5.84, 6.37, 0.14], [8.43, 7.57, 6.58], [6.92, 3.81, 10.01], [6.35, 9.56, 0.7], [1.4, 1.32, 6.48], [6.08, 4.15, 2.13], [8.09, 8.53, 8.93], [9.15, 2.32, 7.87], [7.41, 7.49, 2.06], [3.83, 7.73, 8.8], [0.86, 4.11, 2.05], [9.31, 1.29, 4.99], [10.34, 0.05, 8.46], [0.51, 7.98, 7.92], [9.54, 5.95, 9.05], [7.89, 0.06, 7.08], [6.78, 8.91, 4.82], [5.21, 6.11, 3.08], [0.6, 9.13, 5.44], [2.73, 2.39, 8.93]], "Sr": [[0.08, 4.21, 7.54], [4.19, 6.1, 6.73]]}}, "density": {"method": "The volume that VASP's r²SCAN+rVV10 gave after the learned potential's quench.", "known_error": "It was 4% from the measured density (root mean square) in 45 oxide glasses and dense films.", "g_per_cm3": 3.25}, "thermal_conductivity": {"method": "Calculated by the harmonic theory of Allen and Feldman, in r²SCAN+rVV10 without spin, by our plane-wave PAW DFT code. That relaxed the cell's atoms again at its volume, to 0.003 eV/Å, and found its force constants by perturbation theory, at 500 eV and Γ. They were interpolated to 4×4×4 wavevectors, with the long-ranged forces of the Born charges. A mode's diffusivity sums its couplings to the others by the heat flux, and we gave that sum's delta function a Gaussian's standard deviation of 1.5 meV, which is four spacings of the lower half of the modes. The modes have Bose–Einstein statistics, and the structure is frozen at every temperature. Anharmonicity, the long free paths of sound waves, any electrons' heat and a film's interfaces are left out.", "known_error": "It usually reads low, and it failed its check on films. For about 55 bulk oxide glasses at room temperature, it gave a median 0.8 of the measured value, and 0.65 to 1.1 for eight in ten. About a quarter of those were measured as diffusivities, which we multiplied by our own heat capacities. For 19 oxide and nitride films the median was 0.8 too, but that range was 0.5 to 1.6, and it predicted the changes between one laboratory's films no better than assuming none. In–Zn and In–Ga–Zn oxides read 0.45 to 0.75, and no oxide of Hf or Zr could be checked. Other temperatures are nearly unchecked, and the cold values can be much lower still, as Si₃N₄'s was at 100 K.", "at_300_k_w_per_m_k": 1.42, "along_x_y_and_z_at_300_k_w_per_m_k": [1.37, 1.41, 1.47], "by_temperature_w_per_m_k": {"100 K": 0.531, "150 K": 0.852, "200 K": 1.1, "250 K": 1.28, "300 K": 1.42, "400 K": 1.59, "500 K": 1.69, "600 K": 1.75}}, "dielectric_response": {"method": "Perturbation theory in r²SCAN+rVV10 by our DFT code, on a shifted 2×2×2 mesh, with the ions' part from the harmonic modes at Γ. One soft mode can dominate that part in a cell.", "known_error": "These weren't themselves checked against measurements. In 356 oxide cells both constants were a median 2% above those of a method in VASP, whose static constant erred by about 25% against measured oxides. That one was 1.6 to 1.8 times too high for five of nine films with much La or Zr, and only 0.4 to 0.6 of the four highest measured constants, those of Nb₂O₅, SrTa₂O₆, LaLuO₃ and a bismuth borate.", "electronic_dielectric_constant": 2.83, "static_dielectric_constant": 9.05, "mean_born_charges_e": {"Al": 2.71, "Mg": 2.02, "O": -1.85, "Sr": 2.46}}, "run_times": ["r²SCAN+rVV10 relaxation, perturbation theory with a field and Allen–Feldman sums in our DFT code (101 atoms): 380 s on 16 vCPUs (AMD EPYC)."]}